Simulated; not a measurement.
{"formula": "CaCu3Ge4O12", "space_group": "Im-3", "property": "magnetic ground state among collinear orders", "method": {"name": "r²SCAN", "program": "dft", "known_error": "On insulators without a U in our tests, it told rightly whether a magnet has a net moment or is an antiferromagnet in 124 of 135, missed measured ordered moments by 0.4 μB on average, and gave an order to 9 of 22 that really have none. Its competing phases and elements may have used one too. Put on one zero, their energies agreed within 0.13 meV per atom in nine of ten, but about one magnetic run in fifty ended in another state."}, "notes": ["The moments are spins alone, and a site's is that within a sphere whose radius is about 0.4 of its atom's shortest bond.", "The measured crystal that matches it was made under high pressure, and may be only metastable at normal pressure."], "caution": "Some of these results are doubtful; see the notes after them.", "structure": {"cell": {"a": 7.218}, "sites": [["Ca", "2a", 0, 0, 0], ["Cu", "6b", 0, 0.5, 0.5], ["Ge", "8c", 0.25, 0.25, 0.25], ["O", "24g", 0, 0.1844, 0.3007]], "relaxed_in": "r²SCAN", "starting_structure": "a measured one from the Crystallography Open Database"}, "values": {"magnetic_order": "ferromagnetic", "kind_of_order_is_decided_in_this_method": true, "net_moment_μB_per_formula_unit": 3.0, "magnetisation_T": 0.19, "site_moments_μB": {"Cu": 0.68, "O": 0.08}, "list_of_orders": [{"order": "parallel spins", "energy_meV_per_magnetic_atom": 0}, {"order": "spins opposed in all of the Cu–Cu pairs at 3.61 Å and none at 5.10 Å", "energy_meV_per_magnetic_atom": 1.2}, {"order": "spins opposed in 1/6 of the Cu–Cu pairs at 3.61 Å and 1/3 at 5.10 Å", "energy_meV_per_magnetic_atom": 1.2}, {"order": "spins opposed in 1/3 of the Cu–Cu pairs at 3.61 Å and half at 5.10 Å", "energy_meV_per_magnetic_atom": 1.7}]}, "measured": ["The measured magnetic order is ferromagnetic, at 5 K, by magnetisation measurements, on a polycrystal (Cheng et al., Physical Review B, 2011).", "A real order can be non-collinear, or repeat over a longer distance than any of the few arrangements that are calculated.", "Measured: ordered moment 1.1 μB (polycrystal, for Cu, 5 K, SQUID saturation magnetization per Cu)."], "ground_state": {"method": "r²SCAN", "program": "dft", "energy_above_hull_meV_per_atom": 45}, "notes_on_the_results": {"notes": ["By their coarse meshes of k-points, the list's energies can be several meV off.", "This is the lowest state found from seven collinear starts. The list's distances and energies, per Cu, are from rougher runs with fewer k-points, on the structure relaxed from parallel spins. With the full k-points, and relaxed only where that promised a gain, the best other state lies 1.2 meV per Cu higher. The list leaves out further states, from +2.3 up.", "Without a U, the gap in r²SCAN of a compound with moments on an open d shell can be several times too narrow."]}}